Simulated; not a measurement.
{"formula": "CsTcO4", "space_group": "Pnma", "property": "lattice thermal conductivity", "of": {"temperature_K": 300}, "method": {"name": "the phonons' Boltzmann equation with three-phonon, four-phonon and isotope scattering, and wave-like tunnelling between branches, on forces from r²SCAN", "program": "The DFT code, phono3py 4.13 and FourPhonon 1.3, with our own scripts for the force constants", "known_error": "In our tests near 300 K, some in PBEsol, crystals that were too anharmonic for this method or had imaginary modes came out at 0.3 to 4 times the measured value."}, "notes": ["The crystal is taken as perfectly ordered, and any mixing of its elements on one kind of site, as in a solid solution, would usually lower the conductivity, and greatly if their masses differ widely.", "An element's sites are numbered in the order in which the structure lists them.", "Tc is taken as one isotope, and the defects that radioactive decay leaves in a real crystal, which lower its conductivity, are left out.", "Wavevectors q are in the reciprocal axes of the conventional cell.", "The remaining notes are on the crystal's structure and ground state.", "The gap in r²SCAN is typically 20 to 30% too narrow, by our tests."], "caution": "Some of these results are doubtful; see the notes after them.", "structure": {"cell": {"a": 5.681, "b": 5.984, "c": 14.335}, "sites": [["Cs", "4c", 0.0286, 0.25, 0.1276], ["Tc", "4c", 0.4523, 0.25, 0.8812], ["O", "4c", 0.1289, 0.25, 0.522], ["O", "4c", 0.1616, 0.25, 0.9145], ["O", "8d", 0.0079, 0.0159, 0.684]], "relaxed_in": "r²SCAN", "starting_structure": "a calculated one from the Materials Project"}, "values": {"conductivity_W_per_m_K": null}, "ground_state": {"method": "r²SCAN", "program": "dft", "energy_above_hull_meV_per_atom": 0, "magnetic_order": "none"}, "notes_on_the_results": {"notes": ["The conductivity isn't settled, since at 300 K the calculated widths of its phonons are on average 58.0% of their frequencies, counting none as over 100%, and we trust this perturbation theory only up to 8%. Without four-phonon scattering, whose calculated rates are unsure once they are so high, the mean width would be 8.7%. The fitted force constants give no imaginary phonon.", "The solution itself came to 0.69 W/(m K), as a mean over directions. That and the figures below may be far off, and count as no values. In our tests, crystals that were too anharmonic mostly came out at 0.4 to 0.9 times their measured conductivities, but CuI at 4 times. The force constants were fitted to the forces in 58 randomly displaced supercells, with Born charges found by perturbation theory with r²SCAN.", "By direction, the solution came to 0.66 W/(m K) along a, 0.72 along b and 0.68 along c.", "The heat capacity is 1.57 MJ/(m³ K). In displacements as large as classical thermal motion's, the cubic forces are 15% of the harmonic ones. The strongest bonds set that figure, which says little of a loosely held atom. Over all the modes, most of which carry little heat, the phonons' widths are on average 58.0% of their frequencies, and would be 8.7% without four-phonon scattering. Four-phonon collisions make 78% of the scattering of those that carry the heat.", "Half of the heat is carried by phonons below 22 cm⁻¹, and nine tenths below 325, in a spectrum that reaches 966 and whose widest gap runs from 361 to 904. Half is carried by free paths of over 0.45 nm, in modes that hold 0.87% of the heat capacity. Half is carried by phonons that are faster than 1.1 km/s, and half by those that live longer than 0.51 ps. These medians follow whichever modes still carry the heat, so more scattering can raise them.", "By frequency, in steps of 50 cm⁻¹ from zero, the shares of the heat are 73, 16, 1, 0, 0, 0, 5 and 3%, with 2% above 400. By branch, counted from the lowest at each wavevector, the first 6 carry 22, 20, 14, 2, 3 and 2%, and the other 66 together 36%.", "These are the 8 modes with the largest shares of the heat on this mesh of 243 wavevectors, each with its number of equivalent wavevectors, its frequency, speed and lifetime, and their joint share: branch 1 at q = (0, 0, 1/3), ×2, 9 cm⁻¹, 1.2 km/s, 8.7 ps, 7.4%; branch 3 at q = (0, 1/9, 0), ×2, 17 cm⁻¹, 2.6 km/s, 2.3 ps, 6.9%; branch 2 at q = (1/9, 0, 0), ×2, 10 cm⁻¹, 1.5 km/s, 4.3 ps, 4.4%; branch 2 at q = (1/9, 1/9, 0), ×4, 12 cm⁻¹, 1.3 km/s, 2.1 ps, 2.9%; branch 1 at q = (1/9, 1/9, 1/3), ×8, 14 cm⁻¹, 1.2 km/s, 1.2 ps, 2.7%; branch 1 at q = (0, 1/9, 1/3), ×4, 14 cm⁻¹, 1.3 km/s, 1.7 ps, 2.7%; branch 2 at q = (1/9, 0, 1/3), ×4, 15 cm⁻¹, 1.3 km/s, 1.6 ps, 2.5%; branch 2 at q = (0, 0, 1/3), ×2, 11 cm⁻¹, 1.4 km/s, 2.1 ps, 2.4%. The modes nearest Γ also stand for the longer waves that the mesh misses, so their shares, and those of the lowest frequencies, depend on the mesh. The four-phonon rates are sampled at random, so the lifetime and share of a mode that is scattered mostly that way can be far off.", "It would be 26% higher without four-phonon scattering, the same with one isotope of each element, and the same by relaxation times, which treat every collision as resisting the flow. Tunnelling between modes gives 96% of it, or 0.66 W/(m K), which is left out of the shares of the heat above. In grains of 100 nm, whose walls scatter every phonon, it is 0.68 W/(m K), or 99% as much. That includes 0.66 W/(m K) of tunnelling, which was calculated again with the walls' scattering added to the modes' widths. Of the heat in those grains, tunnelling aside, half is carried below 22 cm⁻¹ and nine tenths below 326, and the lowest three branches carry 55%. With tunnelling, the conductivity within such a grain is 0.66 W/(m K) along a, 0.72 along b and 0.68 along c. Tunnelling isn't calculated again for the mean values without four-phonon scattering and with one isotope of each element, but is held at 0.66 W/(m K).", "By the fitted force constants, the lowest optical mode at Γ is 24 cm⁻¹, moving the atoms mostly along b, with 47% of its kinetic energy on Cs, 33% on Tc and 20% on O (14% on O3); and the lowest mode of the waves that double the cell, at q = (0, 0, 1/2), is 14 cm⁻¹, moving the atoms mostly along b, with 46% of its kinetic energy on Cs, 33% on Tc and 21% on O (12% on O3). Under 40 cm⁻¹ the fit can be off by tens of cm⁻¹, and can hide a weak instability. A mode can be low because its atoms are heavy, so these shares needn't show which atom is held most loosely.", "At 300 K its phonons are strongly damped. Heat then also shifts their frequencies, which is left out, and can change the value by a third or more. The widths and the four-phonon share may be too high, and the conductivity too low, since the crystal has stiff bonds, with phonons up to 966 cm⁻¹, and where such bonds swing, as in a molecular ion, this method can overstate four-phonon scattering.", "In its harmonic spectrum, by frozen waves, a mode at Γ or on the zone's boundary is too soft, beside the calculation's noise, to be sure of its frequency or that it's real."]}, "run_times": {"this_property": ["Drawing of randomly displaced supercells: 2 s on 4 vCPUs (AMD EPYC).", "r²SCAN single point, 52 runs: from 10 s (72 atoms, 3 k-points) to 43 s (120 atoms, 6 k-points) on 16 vCPUs, summing to 14 min.", "r²SCAN single point, 10 runs: from 19 s to 24 s (both of those: 72 atoms, 2 k-points) on 4 vCPUs (AMD EPYC), summing to 3.6 min.", "r²SCAN DFPT permittivity and Born charges with their ground state (24 atoms, 18 k-points, further k-points of its own for the field's response): 16 s on 16 vCPUs (AMD EPYC).", "phono3py and FourPhonon, phonon Boltzmann transport with three-phonon scattering and randomly sampled four-phonon processes, after a fit of force constants to given forces (24 atoms, 243 three-phonon q-points): 6.0 min on 16 vCPUs (AMD EPYC).", "Together these used 5.7 vCPU-hours."]}}